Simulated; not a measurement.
{"formula": "BaMn3Ti18O38", "space_group": "P-1", "property": "electric field gradients and quadrupole couplings", "method": {"name": "r²SCAN+U (U = 1.7 eV on Mn and 1.4 eV on Ti)", "program": "dft", "known_error": "In our tests on 74 crystals, none a known magnet or with a U, 83 quadrupole couplings lay typically 10% from the measured ones, but small ones can be far off, and in four salts with nearly degenerate d orbitals Fe's Mössbauer splittings were mostly 1.6 to 3 times too large."}, "notes": ["The gradients are for atoms at rest. Vzz is the tensor's principal value of largest size. A coupling is the size of eQVzz/h, for the isotope's tabulated quadrupole moment Q (Stone, IAEA, INDC(NDS)-0833, 2021). A site's number counts its element's sites in the structure's order.", "The gradients are those of the magnetic state, whose order, uneven filling of the orbitals or slight distortion can give a site a gradient or an asymmetry that the structure's symmetry forbids. Where it makes a site's atoms differ, the largest is given. An NQR line leaves out the hyperfine field of that order, which would split it.", "The remaining notes are on the crystal's structure and ground state.", "The crystal's structure is within 0.1 Å of space group R-3.", "In our tests on oxides, the gap in r²SCAN with a U missed measured ones by 0.5 eV on average, and was about as often too wide as too narrow.", "r²SCAN+U can choose the wrong magnetic order, or give one to a crystal that really has none.", "With a U, an order of the d orbitals can distort a crystal far more than it really does."], "caution": "Some of these results are doubtful; see the notes after them.", "values": {"sites": {"Ba": {"Vzz_1e21_V_per_m2": -5.12, "asymmetry": 0.09, "isotope": "137Ba", "quadrupole_coupling_size_MHz": 29.2, "highest_NQR_line_MHz": 14.6}, "Mn1": {"Vzz_1e21_V_per_m2": -1.22, "asymmetry": 0.34, "Vzz_axis": "at 47° to its shortest bond (to O)", "isotope": "55Mn", "quadrupole_coupling_size_MHz": 9.7, "highest_NQR_line_MHz": 2.85}, "Mn2": {"Vzz_1e21_V_per_m2": 1.75, "asymmetry": 0.17, "Vzz_axis": "towards a neighbouring O", "isotope": "55Mn", "quadrupole_coupling_size_MHz": 13.9, "highest_NQR_line_MHz": 4.16}, "Ti1": {"Vzz_1e21_V_per_m2": 6.73, "asymmetry": 0.4, "isotope": "49Ti", "quadrupole_coupling_size_MHz": 40.2, "highest_NQR_line_MHz": 8.47}, "Ti2": {"Vzz_1e21_V_per_m2": -2.6, "asymmetry": 0.56, "isotope": "49Ti", "quadrupole_coupling_size_MHz": 15.6, "highest_NQR_line_MHz": 3.22}, "Ti3": {"Vzz_1e21_V_per_m2": 3.17, "asymmetry": 0.78, "isotope": "49Ti", "quadrupole_coupling_size_MHz": 18.9, "highest_NQR_line_MHz": 3.79}, "Ti4": {"Vzz_1e21_V_per_m2": -2.56, "asymmetry": 0.65, "isotope": "49Ti", "quadrupole_coupling_size_MHz": 15.3, "highest_NQR_line_MHz": 3.13}, "Ti5": {"Vzz_1e21_V_per_m2": -2.98, "asymmetry": 0.83, "isotope": "49Ti", "quadrupole_coupling_size_MHz": 17.8, "highest_NQR_line_MHz": 3.53}, "Ti6": {"Vzz_1e21_V_per_m2": 2.53, "asymmetry": 0.91, "isotope": "49Ti", "quadrupole_coupling_size_MHz": 15.1, "highest_NQR_line_MHz": 2.96}, "Ti7": {"Vzz_1e21_V_per_m2": 4.46, "asymmetry": 0.51, "isotope": "49Ti", "quadrupole_coupling_size_MHz": 26.6, "highest_NQR_line_MHz": 5.55}, "Ti8": {"Vzz_1e21_V_per_m2": -2.27, "asymmetry": 0.79, "isotope": "49Ti", "quadrupole_coupling_size_MHz": 13.6, "highest_NQR_line_MHz": 2.71}, "Ti9": {"Vzz_1e21_V_per_m2": -2.46, "asymmetry": 0.5, "isotope": "49Ti", "quadrupole_coupling_size_MHz": 14.7, "highest_NQR_line_MHz": 3.07}, "O1": {"Vzz_1e21_V_per_m2": -2.76, "asymmetry": 0.62, "isotope": "17O", "quadrupole_coupling_size_MHz": 1.71, "highest_NQR_line_MHz": 0.481}, "O2": {"Vzz_1e21_V_per_m2": -1.95, "asymmetry": 0.66, "isotope": "17O", "quadrupole_coupling_size_MHz": 1.21, "highest_NQR_line_MHz": 0.338}, "O3": {"Vzz_1e21_V_per_m2": -3.12, "asymmetry": 0.77, "isotope": "17O", "quadrupole_coupling_size_MHz": 1.93, "highest_NQR_line_MHz": 0.53}, "O4": {"Vzz_1e21_V_per_m2": -2.03, "asymmetry": 0.5, "isotope": "17O", "quadrupole_coupling_size_MHz": 1.26, "highest_NQR_line_MHz": 0.361}, "O5": {"Vzz_1e21_V_per_m2": -1.48, "asymmetry": 0.74, "isotope": "17O", "quadrupole_coupling_size_MHz": 0.914, "highest_NQR_line_MHz": 0.252}, "O6": {"Vzz_1e21_V_per_m2": -2.09, "asymmetry": 0.77, "isotope": "17O", "quadrupole_coupling_size_MHz": 1.29, "highest_NQR_line_MHz": 0.356}, "O7": {"Vzz_1e21_V_per_m2": -1.93, "asymmetry": 0.78, "isotope": "17O", "quadrupole_coupling_size_MHz": 1.2, "highest_NQR_line_MHz": 0.328}, "O8": {"Vzz_1e21_V_per_m2": 1.68, "asymmetry": 0.36, "isotope": "17O", "quadrupole_coupling_size_MHz": 1.04, "highest_NQR_line_MHz": 0.305}, "O9": {"Vzz_1e21_V_per_m2": -2.21, "asymmetry": 0.54, "isotope": "17O", "quadrupole_coupling_size_MHz": 1.37, "highest_NQR_line_MHz": 0.39}, "O10": {"Vzz_1e21_V_per_m2": -2.91, "asymmetry": 0.86, "isotope": "17O", "quadrupole_coupling_size_MHz": 1.8, "highest_NQR_line_MHz": 0.488}, "O11": {"Vzz_1e21_V_per_m2": -3.18, "asymmetry": 0.67, "isotope": "17O", "quadrupole_coupling_size_MHz": 1.97, "highest_NQR_line_MHz": 0.55}, "O12": {"Vzz_1e21_V_per_m2": -2.18, "asymmetry": 0.59, "isotope": "17O", "quadrupole_coupling_size_MHz": 1.35, "highest_NQR_line_MHz": 0.381}, "O13": {"Vzz_1e21_V_per_m2": 2.94, "asymmetry": 0.78, "isotope": "17O", "quadrupole_coupling_size_MHz": 1.82, "highest_NQR_line_MHz": 0.499}, "O14": {"Vzz_1e21_V_per_m2": 2.98, "asymmetry": 0.82, "isotope": "17O", "quadrupole_coupling_size_MHz": 1.85, "highest_NQR_line_MHz": 0.503}, "O15": {"Vzz_1e21_V_per_m2": 3.0, "asymmetry": 0.74, "isotope": "17O", "quadrupole_coupling_size_MHz": 1.86, "highest_NQR_line_MHz": 0.513}, "O16": {"Vzz_1e21_V_per_m2": -1.47, "asymmetry": 0.88, "isotope": "17O", "quadrupole_coupling_size_MHz": 0.913, "highest_NQR_line_MHz": 0.246}, "O17": {"Vzz_1e21_V_per_m2": -2.32, "asymmetry": 0.53, "isotope": "17O", "quadrupole_coupling_size_MHz": 1.43, "highest_NQR_line_MHz": 0.41}, "O18": {"Vzz_1e21_V_per_m2": -2.48, "asymmetry": 0.73, "isotope": "17O", "quadrupole_coupling_size_MHz": 1.54, "highest_NQR_line_MHz": 0.425}, "O19": {"Vzz_1e21_V_per_m2": -1.61, "asymmetry": 0.77, "isotope": "17O", "quadrupole_coupling_size_MHz": 0.995, "highest_NQR_line_MHz": 0.273}}}, "structure": {"cell": {"a": 9.206, "b": 9.218, "c": 9.244, "alpha": 68.99, "beta": 69.08, "gamma": 69.11}, "sites": [["Ba", "1a", 0, 0, 0], ["Mn", "1h", 0.5, 0.5, 0.5], ["Mn", "2i", 0.31, 0.3091, 0.3101], ["Ti", "2i", 0.0211, 0.1233, 0.3477], ["Ti", "2i", 0.0866, 0.4711, 0.6367], ["Ti", "2i", 0.1204, 0.3544, 0.021], ["Ti", "2i", 0.1515, 0.7173, 0.3121], ["Ti", "2i", 0.2835, 0.6901, 0.8482], ["Ti", "2i", 0.3105, 0.1514, 0.7155], ["Ti", "2i", 0.3544, 0.0223, 0.1188], ["Ti", "2i", 0.3587, 0.9154, 0.5286], ["Ti", "2i", 0.4689, 0.6366, 0.0875], ["O", "2i", 0.0095, 0.4877, 0.8507], ["O", "2i", 0.0613, 0.7558, 0.8564], ["O", "2i", 0.0743, 0.2438, 0.7061], ["O", "2i", 0.081, 0.6994, 0.539], ["O", "2i", 0.1322, 0.4892, 0.3919], ["O", "2i", 0.1491, 0.9889, 0.5129], ["O", "2i", 0.1549, 0.9373, 0.2378], ["O", "2i", 0.2136, 0.2111, 0.2087], ["O", "2i", 0.2428, 0.1522, 0.9374], ["O", "2i", 0.2455, 0.7039, 0.0749], ["O", "2i", 0.2938, 0.9253, 0.7563], ["O", "2i", 0.2986, 0.4577, 0.9219], ["O", "2i", 0.3055, 0.3753, 0.627], ["O", "2i", 0.3703, 0.6953, 0.6254], ["O", "2i", 0.377, 0.6266, 0.3051], ["O", "2i", 0.3909, 0.132, 0.4911], ["O", "2i", 0.4586, 0.9229, 0.2975], ["O", "2i", 0.485, 0.852, 0.0093], ["O", "2i", 0.4894, 0.3925, 0.1321]], "relaxed_in": "r²SCAN+U (U = 1.7 eV on Mn and 1.4 eV on Ti)", "starting_structure": "a measured one from the Crystallography Open Database"}, "ground_state": {"method": "r²SCAN+U", "program": "dft", "energy_above_hull_meV_per_atom": 0, "magnetic_order": "ferrimagnetic", "kind_of_order_is_decided_in_this_method": false}, "notes_on_the_results": {"notes": ["By Löwdin's projections, Mn1's d orbitals hold 5.15 electrons, and dxy + dx²−y² − (dxz + dyz)/2 − dz² is −0.01, with z along the axis of Vzz; Mn2's d orbitals hold 5.22 electrons, and dxy + dx²−y² − (dxz + dyz)/2 − dz² is +0.01, with z along the axis of Vzz. These counts move charge from anions to cations, so they compare only between sites with like neighbours, and to about 0.03 electron. A positive imbalance makes Vzz more positive, but uneven p orbitals, which aren't counted, often outweigh it.", "Where the asymmetry is near 1, Vzz's sign and axis say little.", "The remaining notes are on the crystal's structure and ground state.", "The crystal's relaxation began in space group R-3 with 60 atoms in the primitive cell, and didn't keep that symmetry.", "The magnetic order is undecided, since the lowest states are too close to rank with confidence.", "The electrons with a U may settle in several states, and this is the lowest that a search found in this cell."]}, "run_times": {"this_property": ["r²SCAN+U single point with electric field gradients (60 atoms, 4×4×4 k-mesh, spin-polarised): 5.5 min on 16 vCPUs (AMD EPYC).", "r²SCAN+U single point (60 atoms, 4×4×4 k-mesh, spin-polarised): 6.1 min on 16 vCPUs (AMD EPYC).", "Together these used 3.1 vCPU-hours."]}}